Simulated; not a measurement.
{"formula": "HoNiSb", "space_group": "F-43m", "property": "the gap and the moments in a hybrid functional", "method": {"name": "a hybrid functional, starting from the crystal as relaxed in r²SCAN", "program": "dft", "settings": {"hybrid": "B3LYP"}, "run_in": "B3LYP", "as_run": ["The DFT code calculated the crystal as relaxed in r²SCAN, with no atom moved, in B3LYP, which has 20% exact exchange at every range, with parameters fitted to molecules."], "in_general": "Bands and any moments are made self-consistent in the hybrid from the ground state's magnetic order, with atoms held and without spin–orbit coupling. The less a crystal screens, the more exact exchange it needs. In our tests against 125 nonmagnetic solids' measured gaps, HSE06 was mostly nearer where PBE0 gave under 5 eV, which averaged 0.5 too wide. PBE0 was nearer above. Beyond 6.5 eV both fell short. The DFT code gives the levels and the moments, and our own scripts find the band edges among them.", "caveats": ["The 4f electrons of Ho are held in the core, so these bands lack their levels, some of which may really lie inside a gap.", "Our PAW files hold the 4f electrons of Ho in the core, as those of a trivalent ion, so its 4f moments and levels are left out unless a method treats that shell by name."]}, "notes": ["The DFT code calculated the crystal as relaxed in r²SCAN, with no atom moved, in B3LYP, which has 20% exact exchange at every range, with parameters fitted to molecules.", "The 4f electrons of Ho are held in the core, so these bands lack their levels, some of which may really lie inside a gap."], "values": {"band_gap_by_B3LYP_in_eV": 0.9}, "structure": {"cell": {"a": 6.286}, "sites": [["Ho", "4a", 0, 0, 0], ["Ni", "4c", 0.25, 0.25, 0.25], ["Sb", "4b", 0.5, 0.5, 0.5]], "relaxed_in": "r²SCAN", "starting_structure": "a measured one from the Crystallography Open Database"}, "notes_on_the_results": {"notes": ["Band gap (B3LYP): 0.90 eV, indirect, from Γ to X. The least direct gap is 1.92 eV, at a point near k = (0.17, 0.06, 0). r²SCAN's own gap is 0.40 eV, and its least direct gap is 1.32 eV. Here k is in the reciprocal axes of the conventional cell."]}, "run_times": {"this_calculation": ["B3LYP single point (3 atoms, 6×6×6 k-mesh): 12 s on 16 vCPUs (AMD EPYC).", "B3LYP single point with band energies (3 atoms, 6×6×6 k-mesh, bands at 1 k-point): 14 s on 16 vCPUs (AMD EPYC).", "Together these used 6.9 vCPU-minutes."]}}